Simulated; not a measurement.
{"formula": "Mo2Ni6Rh", "space_group": "C2/m", "property": "Bader charges", "method": {"name": "r²SCAN, with Bader's analysis of the density", "program": "our DFT code", "known_error": "In our tests on over 100 crystals, our DFT code's and VASP's mean charges of an element differed by 0.01 e in the median, and by about 0.3 e at most, in perchlorates, where our DFT code's match a calculation with all the electrons."}, "notes": ["A Bader charge is not an oxidation state: in a salt it's usually smaller, and in an alloy it also counts how the atoms share the space.", "Our own script averages the atoms' charges, and gives any maximum of the density on a bond between two like atoms of a non-metal or metalloid to those atoms.", "Electrons between the atoms, as in an electride, count as an atom's unless the density has a maximum there."], "values": {"mean_charges_e": {"Mo": 0.82, "Ni": -0.18, "Rh": -0.56}, "mean_basin_volumes_Å3": {"Mo": 12.8, "Ni": 11.0, "Rh": 14.7}}, "structure": {"cell": {"a": 8.163, "b": 3.589, "c": 7.7, "beta": 109.19}, "sites": [["Mo", "4i", 0.3255, 0, 0.7673], ["Ni", "4i", 0.0027, 0, 0.3371], ["Ni", "4i", 0.3337, 0, 0.446], ["Ni", "4i", 0.334, 0, 0.1157], ["Rh", "2a", 0, 0, 0]], "relaxed_in": "r²SCAN", "starting_structure": "a calculated one from the Alexandria database"}, "ground_state": {"method": "r²SCAN", "program": "our DFT code", "energy_above_hull_meV_per_atom": 29, "magnetic_order": "none"}, "run_times": {"this_property": ["Our DFT code, r²SCAN single point with Bader charges (9 atoms, 864 k-points): 24 s on 16 vCPUs (AMD EPYC)."]}}